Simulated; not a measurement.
{"formula": "CaAuIn5", "space_group": "P4/mmm", "property": "orbital make-up of the electronic states", "method": {"name": "r²SCAN, with Löwdin's projections of the states", "program": "our DFT code", "known_error": "In our tests on 61 crystals, our DFT code and VASP agreed within 0.05 eV on a centre and 1 point on a share nine times in ten, but another choice of orbitals often changes a share by 10 to 60% of itself, and typically moves a centre by 0.1 eV, or by 0.3 for an early metal's d and 0.7 for a metal's p."}, "notes": ["Our DFT code projects the states on free atoms' orbitals, made orthogonal by Löwdin's method, and our own script averages over energy, so counts and shares are approximate.", "A shell's centre is the mean energy of the middle 80% of its filled states, over all its element's atoms, and its marks are the means around their 10% and 90% points. Its count includes its share of the bonds, so a formally empty shell has one too.", "Energies are from the Fermi level, and states are counted down to −12 eV, or −17 for In 5s and In 5p. A shell may have gaps between its marks, so its centre is a mean and needn't be a level. Weight in a distant band can pull a mark far out, and the centre too.", "Densities of states are of both spins, and are converged to about 5%, except beside narrow peaks and in dips. Those at the Fermi level are averaged over about 0.1 eV, so beside a steep edge they take in its tail.", "The rest of the states lies in shells that aren't named, such as most elements' outer s, or in no orbital, as between the atoms. Most metals' empty p shells aren't projected on, so their neighbours' counts and shares take in part of that weight.", "The empty d shell of Ca is projected on for the shares, and not for the counts.", "The d shell of Ca is wide enough to take in part of the neighbours' states, so its weight at the Fermi level can be too high.", "These states are calculated without spin–orbit coupling, which would split Au 5d and In 5p."], "values": {"filled_shells": {"Au 5d": {"electrons_per_atom": 9.5, "centre_eV": -5.48, "lower_mark_eV": -6.4, "upper_mark_eV": -4.2}, "In 5s": {"electrons_per_atom": 1.3, "centre_eV": -5.4, "lower_mark_eV": -8.5, "upper_mark_eV": -1.5}, "In 5p": {"electrons_per_atom": 2.1, "centre_eV": -3.28, "lower_mark_eV": -7.4, "upper_mark_eV": -0.6}}, "states_at_the_fermi_level_per_eV_per_atom": 0.41, "mean_states_per_eV_per_atom_in_ranges_from_the_fermi_level": {"−1.5 to 0 eV": 0.36, "−0.3 to 0 eV": 0.35, "0 to 0.3 eV": 0.39, "0 to 1.5 eV": 0.4}, "shares_at_the_fermi_level_percent": {"In 5p": 60, "In 5s": 20, "Ca 3d": 11, "Au 5d": 4, "the rest": 6}, "states_at_the_fermi_level_per_eV_per_atom_of_its_element": {"Ca 3d": 0.32, "Au 5d": 0.11, "In 5s": 0.11, "In 5p": 0.34}}, "structure": {"cell": {"a": 4.811, "c": 7.525}, "sites": [["Ca", "1a", 0, 0, 0], ["Au", "1b", 0, 0, 0.5], ["In", "1c", 0.5, 0.5, 0], ["In", "4i", 0, 0.5, 0.2914]], "relaxed_in": "r²SCAN", "starting_structure": "a calculated one from the Alexandria database"}, "ground_state": {"method": "r²SCAN", "program": "our DFT code", "energy_above_hull_meV_per_atom": 41, "magnetic_order": "none"}, "notes_on_the_results": {"notes": ["Within 1.5 eV of the Fermi level the density of states, per eV and atom and averaged over about 0.1 eV, is highest (0.44) at +1.45 eV. Within 1.5 eV of the Fermi level it is lowest (0.33) at −0.30 eV."]}, "run_times": {"this_property": ["Our DFT code, r²SCAN single point with density of states, 2 runs (7 atoms, 320 k-points, 1,764-point k-mesh for the density of states): 27 to 37 s each on 4 vCPUs (AMD EPYC).", "Of these, the runs added for the analysis of the shells (methods run: r²SCAN) used 1.8 vCPU-minutes.", "Of these, the runs added for the analysis of the Fermi level (methods run: r²SCAN) used 2.5 vCPU-minutes.", "A calculation may also rest on runs that weren't added for it."]}}